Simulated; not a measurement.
{"material": "amorphous Hf₆₀Y₂₂Al₁₈ oxynitride with 20% N", "family": "amorphous high-κ oxides", "design": {"base": "Hf", "second": "Y", "second_percent": 22, "third": "Al", "third_percent": 18, "fourth": null, "fourth_percent": 0, "nitrogen": 20}, "nominal_atomic_percent": {"Al": 6.83, "Hf": 22.76, "N": 12.41, "O": 49.66, "Y": 8.34}, "method": "One cell of this glass, which learned potentials quenched from the melt and DFT then relaxed. One cell's values scatter about the glass's. Springs kept the hot anions from pairing. So fast a quench leaves more disorder than a real glass has, and the composition may really crystallise or unmix. VASP then calculated the cells in r²SCAN+rVV10 at one k-point, without spin. A cell counts as relaxed if no force is over 0.15 eV/Å. A learned potential proposes how the ions follow a strain or a field, and directions in which it slides are pinned. That can leave one cell's modulus a fifth too high. The moduli are Voigt's averages, an upper bound. Neighbours are counted within 1.32 times the cation's usual distance to its three nearest anions, and their means are over the cations. The mean bond length averages each kind of bond's median. The formation energy is from the elements' crystals and molecules, whose runs had their own cutoff and k-meshes, with no correction. The electrons' responses are plain r²SCAN's. The spectrum is of independent electrons on a finer mesh, with the empty bands raised by HSE06's shift. Tauc's line is fitted where α is 30,000 to 200,000 per cm, and no gap is given where it ends well below the cells' lowest transitions. The index is at 633 nm, from ε∞ in a finite field, with that spectrum's dispersion.", "check_against_measurements": {"summary": "Against measurements on dense films and bulk glasses of oxides and oxynitrides, this method's mean error, and its root-mean-square error in a change, were: density 1% low and 5% (45 cases); Young's modulus 18% low and 21% (29 cases); index 1% high and 3% (34 cases); dielectric constant κ 3% low and 37% (76 cases); Tauc gap 13% low and 23% (31 cases, and 1 with no value). Over amorphous materials of all sorts, they were 1% high and 2% for 50 bond lengths, and 1% high and 13% for 53 coordination numbers. No formation energy or thermal conductivity was compared.", "properties": {"density": {"bar": "met", "least_change_taken_as_resolved": "12%"}, "Young's modulus": {"bar": "missed, with an error in a change of 21% (23% among films), against a bar of 11% and 64% for predicting no change", "least_change_taken_as_resolved": "26%"}, "refractive index": {"bar": "missed, with an error in a change of 4.1% among films, against a bar of 3.5% and 19% for predicting no change", "least_change_taken_as_resolved": "7%"}, "dielectric constant κ": {"bar": "missed, with an error in a change of 37% (45% among films), against a bar of 15% and 90% for predicting no change", "least_change_taken_as_resolved": "57%"}, "Tauc gap": {"bar": "missed, with an error in a change of 23%, against a bar of 9% and 39% for predicting no change", "least_change_taken_as_resolved": "26%"}, "mean bond length": {"bar": "missed, with an error in a change of 2.7% among films, against a bar of 2% and 22% for predicting no change", "least_change_taken_as_resolved": "4%"}, "mean coordination number": {"bar": "missed, with an error in a change of 13% (15% among films), against a bar of 10% and 69% for predicting no change", "least_change_taken_as_resolved": "17%"}}}, "atoms_in_the_cell": {"Al": 6, "Hf": 23, "N": 12, "O": 49, "Y": 8}, "density_g_per_cm3": 8.12, "youngs_modulus_gpa": 161.464, "mean_coordination": 5.946, "mean_bond_length_angstrom": 2.134, "formation_energy_ev_per_atom": -3.273, "static_dielectric_constant": 20.223, "refractive_index": 2.183, "tauc_gap_ev": 4.042, "bulk_modulus_gpa": 147.945, "shear_modulus_gpa": 61.249, "electronic_dielectric_constant": 4.575, "hse06_gap_between_levels_at_gamma_ev": 4.313, "failures": [], "structure_from_the_learned_potential": {"cubic_cell_side_angstrom": 10.691, "positions_angstrom": {"Al": [[10.423, 4.121, 2.288], [3.63, 6.328, 3.027], [1.77, 7.401, 1.232], [8.231, 2.824, 4.36], [10.551, 6.745, 9.291], [7.744, 3.743, 1.608]], "Hf": [[3.306, 3.184, 5.202], [7.913, 4.33, 9.081], [9.523, 1.201, 2.319], [5.429, 2.77, 10.388], [4.337, 10.032, 0.602], [5.773, 10.432, 8.168], [2.222, 0.614, 2.328], [6.786, 8.275, 2.948], [9.183, 1.35, 7.811], [0.041, 2.576, 10.359], [5.972, 2.458, 6.762], [2.228, 4.93, 10.087], [0.831, 1.115, 5.22], [9.038, 7.014, 1.265], [3.051, 7.913, 8.641], [0.684, 9.0, 6.752], [8.777, 6.596, 6.12], [7.937, 7.702, 8.814], [2.704, 3.765, 2.198], [5.415, 5.664, 7.64], [0.064, 8.689, 3.334], [7.356, 0.366, 0.096], [0.643, 3.807, 7.266]], "N": [[5.299, 0.636, 10.012], [1.04, 4.038, 0.816], [7.179, 0.702, 6.981], [7.625, 5.698, 7.546], [2.106, 2.097, 3.797], [9.237, 2.821, 1.059], [3.02, 6.079, 1.334], [8.838, 8.571, 2.854], [1.916, 10.104, 5.623], [5.971, 3.638, 8.58], [3.805, 4.624, 3.733], [0.038, 0.901, 9.036]], "O": [[1.468, 9.144, 1.741], [9.095, 10.551, 0.892], [10.153, 2.339, 6.311], [0.26, 7.03, 2.11], [2.599, 0.129, 0.024], [1.089, 4.675, 3.303], [5.026, 6.778, 6.043], [7.96, 1.083, 3.819], [8.962, 5.164, 2.038], [9.65, 3.376, 8.622], [7.734, 8.375, 6.903], [3.952, 3.996, 0.189], [10.24, 5.179, 6.084], [1.987, 2.134, 6.585], [6.776, 4.426, 0.271], [0.626, 1.213, 1.169], [6.627, 2.015, 1.257], [3.717, 5.969, 8.884], [9.686, 8.149, 10.293], [4.49, 1.216, 7.565], [7.866, 1.783, 9.438], [2.207, 4.582, 6.264], [4.893, 4.176, 6.252], [0.759, 5.35, 8.675], [8.961, 5.95, 9.937], [4.372, 9.081, 7.642], [1.817, 3.086, 9.068], [7.495, 3.394, 5.802], [4.074, 8.278, 10.477], [9.921, 10.485, 6.375], [9.835, 2.884, 3.609], [9.936, 7.532, 7.812], [10.511, 7.821, 5.164], [7.084, 7.322, 1.097], [7.583, 6.77, 4.5], [4.967, 1.965, 4.966], [3.871, 10.177, 2.615], [7.089, 3.675, 3.249], [2.201, 7.536, 6.801], [1.607, 9.398, 8.576], [3.761, 1.952, 1.78], [6.117, 6.922, 9.194], [1.459, 7.201, 10.143], [0.193, 0.078, 3.458], [2.657, 7.481, 3.929], [5.981, 9.502, 4.394], [6.28, 9.944, 1.622], [5.305, 6.832, 2.894], [7.278, 9.563, 9.37]], "Y": [[3.876, 8.657, 5.383], [2.449, 0.961, 8.443], [5.992, 5.182, 4.516], [1.321, 6.008, 4.992], [5.205, 6.288, 0.387], [7.921, 10.025, 5.461], [0.386, 9.953, 10.492], [5.595, 1.013, 3.114]]}}, "structure_relaxed_by_dft": {"cubic_cell_side_angstrom": 10.664, "positions_angstrom": {"Al": [[10.392, 4.083, 2.3], [3.579, 6.384, 2.982], [1.733, 7.425, 1.197], [8.29, 2.72, 4.5], [10.495, 6.703, 9.26], [7.693, 3.692, 1.719]], "Hf": [[3.39, 3.228, 5.163], [7.833, 4.229, 9.088], [9.517, 1.17, 2.336], [5.318, 2.758, 10.5], [4.359, 10.017, 0.572], [5.751, 10.252, 8.195], [2.231, 0.647, 2.19], [6.77, 8.338, 2.844], [9.096, 1.445, 7.624], [10.65, 2.585, 10.279], [5.93, 2.336, 6.846], [2.19, 4.957, 10.075], [0.927, 1.169, 5.156], [9.017, 6.954, 1.272], [2.979, 7.854, 8.576], [0.619, 9.028, 6.74], [8.743, 6.572, 6.16], [7.9, 7.666, 8.879], [2.685, 3.791, 2.19], [5.38, 5.59, 7.61], [0.08, 8.676, 3.295], [7.377, 0.476, 0.054], [0.732, 3.825, 7.24]], "N": [[5.351, 0.653, 9.996], [0.999, 4.038, 0.817], [7.124, 0.524, 7.048], [7.56, 5.567, 7.473], [2.206, 2.137, 3.706], [9.188, 2.792, 1.086], [2.979, 6.122, 1.299], [8.831, 8.57, 2.802], [1.95, 10.154, 5.745], [5.81, 3.631, 8.624], [3.831, 4.677, 3.672], [10.601, 0.905, 8.936]], "O": [[1.446, 9.151, 1.659], [9.059, 10.528, 0.888], [10.317, 2.361, 6.257], [0.253, 7.018, 2.101], [2.621, 0.167, 10.637], [1.078, 4.68, 3.31], [4.934, 6.743, 6.003], [7.975, 1.016, 3.845], [8.914, 5.124, 2.093], [9.647, 3.424, 8.547], [7.639, 8.321, 6.988], [3.883, 4.063, 0.238], [10.232, 5.188, 6.076], [2.123, 2.189, 6.508], [6.711, 4.379, 0.361], [0.596, 1.208, 1.091], [6.623, 2.031, 1.346], [3.688, 5.945, 8.854], [9.647, 8.094, 10.275], [4.487, 1.087, 7.59], [7.827, 1.95, 9.358], [2.293, 4.634, 6.23], [5.086, 4.126, 6.128], [0.777, 5.367, 8.616], [8.927, 5.876, 9.911], [4.311, 8.98, 7.583], [1.788, 3.07, 9.03], [7.793, 2.887, 6.167], [4.086, 8.297, 10.358], [9.86, 10.508, 6.261], [9.859, 2.817, 3.637], [9.865, 7.507, 7.798], [10.444, 7.867, 5.147], [7.07, 7.302, 1.057], [7.567, 6.895, 4.523], [4.978, 1.894, 5.021], [3.84, 10.16, 2.575], [7.156, 3.662, 3.463], [2.107, 7.534, 6.748], [1.548, 9.349, 8.571], [3.827, 1.974, 1.647], [6.109, 6.829, 9.163], [1.421, 7.158, 10.103], [0.322, 0.093, 3.41], [2.582, 7.529, 3.873], [5.931, 9.518, 4.337], [6.287, 9.964, 1.591], [5.256, 6.907, 2.849], [7.267, 9.513, 9.454]], "Y": [[3.838, 8.679, 5.355], [2.402, 0.914, 8.338], [5.955, 5.36, 4.455], [1.306, 6.041, 4.994], [5.16, 6.255, 0.367], [7.867, 9.866, 5.463], [0.324, 9.946, 10.423], [5.593, 0.974, 3.16]]}}, "run_times": ["melt and quench on the learned potential PET-MAD-S 1.6 (with VASP's single points, to correct its pressure), 6 runs (98 to 103 atoms): 3,086 to 10,502 s each on 4 vCPUs (AMD EPYC, Intel Xeon).", "r²SCAN+rVV10 relaxation in VASP, 6 runs (98 to 103 atoms): 502 to 724 s each on 16 vCPUs (AMD EPYC, Intel Xeon).", "r²SCAN response to a field in VASP, 4 runs (98 to 100 atoms): 1,316 to 1,814 s each on 16 vCPUs (AMD EPYC).", "r²SCAN+rVV10 force constants in VASP, 4 runs (98 to 100 atoms): 405 to 1,919 s each on 16 vCPUs (AMD EPYC, Intel Xeon).", "r²SCAN+rVV10 elastic constants in VASP, 6 runs (98 to 103 atoms): 898 to 1,405 s each on 16 vCPUs (AMD EPYC, Intel Xeon).", "HSE06 levels in VASP, 4 runs (98 to 100 atoms): 250 to 441 s each on 16 vCPUs (AMD EPYC, Intel Xeon).", "r²SCAN optical spectrum in VASP, 4 runs (98 to 100 atoms): 438 to 951 s each on 16 vCPUs (AMD EPYC)."]}